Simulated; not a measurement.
{"formula": "Ba2Cu3O6", "space_group": "P2/m", "property": "orbital make-up of the electronic states", "method": {"name": "r²SCAN, with Löwdin's projections of the states", "program": "our DFT code", "known_error": "In our tests on 61 crystals, our DFT code and VASP agreed within 0.05 eV on a centre and 1 point on a share nine times in ten, but another choice of orbitals often changes a share by 10 to 60% of itself, and typically moves a centre by 0.1 eV, or by 0.3 for an early metal's d and 0.7 for a metal's p."}, "notes": ["Our DFT code projects the states on free atoms' orbitals, made orthogonal by Löwdin's method, and our own script averages over energy, so counts and shares are approximate.", "A shell's centre is the mean energy of the middle 80% of its filled states, over all its element's atoms, and its marks are the means around their 10% and 90% points. Its count includes its share of the bonds, so a formally empty shell has one too.", "What a shell has below the lowest energy that is counted, as in the 2s bands of N, O and F, is left out, so its count can be short.", "Energies are from the valence-band top, and states are counted down to −12 eV, or −17 for Ba 5p. A shell may have gaps between its marks, so its centre is a mean and needn't be a level. Weight in a distant band can pull a mark far out, and the centre too.", "The shares of the highest filled and the lowest empty state are means over any states that are degenerate with them. Those within 0.3 eV can differ, since a flatter band nearby can outweigh that state.", "The rest of the states lies in shells that aren't named, such as most elements' outer s, or in no orbital, as between the atoms. Most metals' empty p shells aren't projected on, so their neighbours' counts and shares take in part of that weight.", "The empty d shell of Ba is projected on for the shares, and not for the counts.", "The d shell of Ba is wide enough to take in part of the neighbours' states, so its weight in the filled states can be too high.", "These states are calculated without spin–orbit coupling, which would split Ba 5p.", "The remaining notes are on the crystal's structure and ground state.", "r²SCAN can choose the wrong magnetic order, or give one to a crystal that really has none."], "caution": "The crystal's structure or ground state is in some doubt; see the notes after the results.", "values": {"filled_shells": {"Ba 5p": {"electrons_per_atom": 5.9, "centre_eV": -11.91, "lower_mark_eV": -12.4, "upper_mark_eV": -10.8}, "Cu 3d": {"electrons_per_atom": 9.1, "centre_eV": -3.59, "lower_mark_eV": -5.9, "upper_mark_eV": -1.6}, "O 2p": {"electrons_per_atom": 5.1, "centre_eV": -3.46, "lower_mark_eV": -6.0, "upper_mark_eV": -1.4}}, "shares_within_0.3_eV_of_the_valence_band_top_percent": {"O 2p": 54, "Cu 3d": 37, "Ba 5d": 4, "the rest": 6}, "shares_within_0.3_eV_of_the_conduction_band_bottom_percent": {"O 2p": 49, "Cu 3d": 39, "Ba 5d": 5, "the rest": 7}, "shares_of_the_highest_filled_state_percent": {"O 2p": 59, "Cu 3d": 34, "Ba 5d": 2, "the rest": 5}, "shares_of_the_lowest_empty_state_percent": {"O 2p": 45, "Cu 3d": 40, "Ba 5d": 7, "the rest": 8}}, "structure": {"cell": {"a": 8.202, "b": 7.403, "c": 12.619, "beta": 115.54}, "sites": [["Ba", "2m", 0.0965, 0, 0.2472], ["Ba", "2m", 0.4594, 0, 0.7503], ["Ba", "2n", 0.2007, 0.5, 0.7465], ["Ba", "2n", 0.2386, 0.5, 0.2492], ["Cu", "2i", 0, 0.2497, 0], ["Cu", "2k", 0, 0.2555, 0.5], ["Cu", "4o", 0.3354, 0.248, 0.5], ["Cu", "4o", 0.3337, 0.2516, 0.0003], ["O", "4o", 0.1034, 0.2695, 0.3877], ["O", "4o", 0.1002, 0.2641, 0.8886], ["O", "4o", 0.2472, 0.2548, 0.6088], ["O", "4o", 0.248, 0.2348, 0.1119], ["O", "4o", 0.4287, 0.2528, 0.8932], ["O", "4o", 0.4274, 0.2302, 0.3908]], "relaxed_in": "r²SCAN", "starting_structure": "a calculated one from the Materials Project"}, "ground_state": {"method": "r²SCAN", "program": "our DFT code", "energy_above_hull_meV_per_atom": 0, "magnetic_order": "antiferromagnetic"}, "notes_on_the_results": {"notes": ["The highest energy at which Ba 5p holds most of the states is −11.49 eV, and the next band begins 4.70 eV above that.", "The remaining notes are on the crystal's structure and ground state.", "The crystal's relaxation moved far from the starting structure.", "Without a U, the gap in r²SCAN of a compound with moments on an open d shell can be several times too narrow."]}, "run_times": {"this_property": ["Our DFT code, r²SCAN single point with density of states, 2 runs (44 atoms, 48 k-points, 280-point k-mesh for the density of states, spin-polarised): 20 min each on 16 vCPUs (AMD EPYC).", "Of these, the runs added for the analysis of the shells (methods run: r²SCAN) used 5.3 vCPU-hours.", "Of these, the runs added for the analysis of the band edges (methods run: r²SCAN) used 5.4 vCPU-hours.", "A calculation may also rest on runs that weren't added for it."]}}